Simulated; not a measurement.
{"formula": "LaIrSn3", "space_group": "Pmn2_1", "property": "optical response and colour of a metal", "method": {"name": "r²SCAN", "program": "dft", "known_error": "In our tests on 21 metals, its reflectance near 633 nm missed the measured one by 4 percentage points in the median, but by 19 to 28 in copper, TiN and AuAl₂, and in an earlier test by 38 in VN."}, "notes": ["The spectrum is that of independent particles, without local fields or spin–orbit coupling. The free electrons' damping isn't calculated, but taken as 0.1 eV. The transitions between bands are smeared by 0.1 eV, and their lifetimes, which would smooth peaks and dips, are left out.", "A reflectance is a flat surface's at normal incidence, and the colour is that of its mirror reflection in daylight. They and ε are means over polarisations. The film is free-standing and has that mean ε, and the sunlight is AM1.5G. The sphere is far smaller than the wavelength, and a value for a range is a mean over photon energy.", "r²SCAN misplaces the f levels of La, so the transitions from or to them are unreliable.", "The lowest plasmon is taken as the first energy at which ε₁ rises through zero with an ε₂ under 2, or under 5 if that zero is sharp. The strongest peak of energy loss can lie far higher. Over 8 eV ε₁ often grazes zero, so the plasmon can be many eV wide, and another zero could have counted. Its energy hasn't been tested against measurement."], "structure": {"cell": {"a": 6.749, "b": 6.096, "c": 6.249}, "sites": [["La", "2a", 0, 0.1354, 0], ["Ir", "2a", 0, 0.6055, 0.2375], ["Sn", "2a", 0, 0.8946, 0.5386], ["Sn", "4b", 0.2408, 0.3353, 0.4376]], "relaxed_in": "r²SCAN", "starting_structure": "a calculated one from the Alexandria database"}, "values": {"unscreened_plasma_energy_of_free_electrons_eV": 2.18, "least_unscreened_plasma_energy_over_polarisations_eV": 1.81, "polarisation_of_plasmon_and_onset": "along a", "lowest_plasmon_eV": 12.83, "interband_onset_eV": null, "reflectance_percent": {"450 nm": 50, "550 nm": 50, "633 nm": 50, "650 nm": 51}, "permittivity_at_633_nm": {"ε1": 6.5, "ε2": 21}, "interband_ε2": {"0.5 eV": 47, "0.75 eV": 25, "1 eV": 32, "1.25 eV": 26, "1.5 eV": 20, "2 eV": 20, "3 eV": 17, "5 eV": 9.2}, "colour_CIELAB": {"L*": 76, "a*": 1, "b*": 0, "C*": 1}, "sunlight_absorbed_by_an_opaque_piece_percent": 48, "daylight_through_a_10_nm_film_percent": 23, "width_of_hyperbolic_range_eV": 0.0, "absorption_of_a_small_sphere_in_water_um2_per_um3": {"400 to 700 nm": 12, "700 to 1350 nm": 4.9}, "mean_interband_ε2_from_800_to_2500_nm": 27}, "ground_state": {"method": "r²SCAN", "program": "dft", "energy_above_hull_meV_per_atom": 31, "magnetic_order": "none"}, "notes_on_the_results": {"notes": ["The free electrons' plasma energy is 2.18 eV (2.5 along a, 1.8 along b and 2.2 along c). The plasmon is given for light polarised along a, where the crystal conducts best. That polarisation's ε₁ first rises through zero at 0.72 eV, but with an ε₂ of 21 that is too damped to count as a plasmon. The lowest zero that is sharp, or has little loss, is the plasmon at 12.83 eV.", "For light polarised along a, the ε₂ of the transitions between bands is already over 1 at 0.3 eV, the lowest energy that is looked at, so no onset is given. A clear window, in which it stays under 1 just above the plasmon, is looked for only where the plasmon lies under 5 eV.", "At 633 nm, depending on the polarisation, it reflects 47% along a, 52% along b and 52% along c, a contrast of 5 points.", "The absorption of a small sphere of it in water has no strong, clear peak between 0.5 and 5 eV, but rises to 58 μm² per μm³ by 5 eV. The sphere's plasmon needs ε₁ near −3.5 and a small ε₂.", "From 0.3 eV, the lowest energy that is looked at, to 0.71 eV, ε₁ is negative for one polarisation and positive for another, and that is the widest of several such stretches. But to count as hyperbolic it has to be larger in size than ε₂ in both, and no such range is 0.05 eV wide. Within that stretch it comes nearest at 0.64 eV, where ε is −11 + 24i along a, 13 + 30i along b and −3.1 + 33i along c."]}, "run_times": {"this_property": ["r²SCAN single point with independent-particle optics (10 atoms, 250 k-points, 176 bands, k·p interpolation between the k-points): 2.2 min on 4 vCPUs (AMD EPYC)."]}}